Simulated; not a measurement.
{"formula": "NaPaPuS4", "space_group": "Imma", "property": "electric field gradients and quadrupole couplings", "method": {"name": "r²SCAN+rVV10", "program": "dft", "known_error": "In our tests on 74 crystals, none a known magnet or with a U, 83 quadrupole couplings lay typically 10% from the measured ones, but small ones can be far off, and in four salts with nearly degenerate d orbitals Fe's Mössbauer splittings were mostly 1.6 to 3 times too large."}, "notes": ["The gradients are for atoms at rest. Vzz is the tensor's principal value of largest size. A coupling is the size of eQVzz/h, for the isotope's tabulated quadrupole moment Q (Stone, IAEA, INDC(NDS)-0833, 2021). A site's number counts its element's sites in the structure's order.", "Spin–orbit coupling is left out, which can move the gradients at and beside Pa and Pu. In our tests it moved some heavy elements' by next to nothing, and Bi's in Bi₂Se₃ by over half.", "The gradients are those of the magnetic state, whose order, uneven filling of the orbitals or slight distortion can give a site a gradient or an asymmetry that the structure's symmetry forbids. Where it makes a site's atoms differ, the largest is given. An NQR line leaves out the hyperfine field of that order, which would split it.", "The remaining notes are on the crystal's structure and ground state.", "Few compounds of Pa have been made, so a missing competing phase is likelier than usual.", "A partly filled 5f shell has several states in r²SCAN, and a calculation can end in one that is up to 0.1 eV per atom above the lowest, with another gap and another ranking of the magnetic orders.", "The ground state's moments on protactinium and plutonium are the spins alone, without the orbital moments that spin–orbit coupling brings. The real moments on protactinium and plutonium, and their order, may be quite different, or they may vanish.", "r²SCAN puts the filled 5f levels of protactinium and plutonium too high and the empty ones too low, so the real gap may be much wider than r²SCAN's.", "r²SCAN+rVV10 can choose the wrong magnetic order, or give one to a crystal that really has none."], "caution": "The crystal's structure or ground state is in some doubt; see the notes after the results.", "values": {"sites": {"Na": {"Vzz_1e21_V_per_m2": -0.122, "asymmetry": 0.62, "Vzz_axis": "along b", "isotope": "23Na", "quadrupole_coupling_size_MHz": 0.307, "highest_NQR_line_MHz": 0.163}, "Pa": {"Vzz_1e21_V_per_m2": null}, "Pu": {"Vzz_1e21_V_per_m2": null}, "S1": {"Vzz_1e21_V_per_m2": -0.73, "asymmetry": 0.13, "isotope": "33S", "quadrupole_coupling_size_MHz": 1.22, "highest_NQR_line_MHz": 0.61}, "S2": {"Vzz_1e21_V_per_m2": -0.3, "asymmetry": 0.75, "isotope": "33S", "quadrupole_coupling_size_MHz": 0.506, "highest_NQR_line_MHz": 0.276}}}, "structure": {"cell": {"a": 8.234, "b": 8.241, "c": 11.61}, "sites": [["Na", "4e", 0, 0.25, 0.63], ["Pa", "4a", 0, 0, 0], ["Pu", "4c", 0.25, 0.25, 0.25], ["S", "8h", 0, 0.0229, 0.2334], ["S", "8i", 0.2223, 0.25, 0.0078]], "relaxed_in": "r²SCAN+rVV10", "starting_structure": "a calculated one from the Alexandria database"}, "ground_state": {"method": "r²SCAN+rVV10", "program": "dft", "energy_above_hull_meV_per_atom": 97, "magnetic_order": "ferromagnetic", "kind_of_order_is_decided_in_this_method": false}, "notes_on_the_results": {"notes": ["In 10²¹ V/m², Vzz comes out as −14.4 (asymmetry 0.69) at Pa and −9.98 (asymmetry 0.51) at Pu. That isn't given as a value, since the f shell may be partly filled, and this calculation can't be relied on for which of its orbitals are filled.", "The remaining notes are on the crystal's structure and ground state.", "The magnetic order is undecided, since the lowest states are too close to rank with confidence."]}, "run_times": {"this_property": ["r²SCAN+rVV10 single point with electric field gradients, 2 runs (14 atoms, spin-polarised): 3.6 min (8×8×8 k-mesh) and 4.0 min (6×6×6 k-mesh) on 16 vCPUs (Intel Xeon)."]}}